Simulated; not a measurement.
{"formula": "P4S6", "space_group": "P2_1/m", "property": "relaxed structure and formation energy", "method": {"name": "r²SCAN+rVV10", "program": "dft", "known_error": "On crystals of molecules or chains in our tests, it missed measured formation enthalpies by 0.07 eV per atom and volumes by 3% on average. Its competing phases and elements may have used any of our builds. Put on one zero, their energies agreed within 0.13 meV per atom in nine of ten, but about one magnetic run in fifty ended in another state."}, "notes": ["A learned potential took the relaxation's first steps, and DFT finished it. No distortion of lower symmetry was looked for, except any that an order of spins or orbitals brings, so the crystal may be unstable against one.", "The hull is built from a list of measured and predicted phases of these elements, in the same method. Most of those were relaxed by a learned potential and then loosely by DFT, which in a few left the potential's cell as it was.", "The cohesive energy is relative to free atoms, and not to free molecules.", "A label such as P1 counts that element's sites, in the structure's order.", "In a crystal of molecules, the gap in r²SCAN+rVV10 was typically 35 to 45% narrower than by G₀W₀ in our tests."], "values": {"formation_energy_eV_per_atom": -0.197, "energy_above_hull_meV_per_atom": 15, "cohesive_energy_eV_per_atom": 3.46, "band_gap_eV": 2.24, "gap_is_direct": false, "least_direct_gap_eV": 2.36, "density_g_per_cm3": 2.23, "volume_Å3_per_atom": 23.57, "magnetic_order": "none", "dimensions_of_bonding": 0, "is_polar": false, "nearest_neighbours_Å": {"P–S": 1.93}, "neighbours": {"P1": "3 S (2 at 2.12 and 1 at 2.16 Å)", "P2": "1 S at 2.05 Å and 2 P at 2.27 Å", "P3": "3 S (1 at 1.93, 1 at 2.12 and 1 at 2.13 Å) and 1 P at 2.27 Å", "S1, S2 and S3": "2 P at 2.05 to 2.16 Å (87 to 103° apart)", "S4": "1 P at 1.93 Å"}, "lowest_mixture_of_other_formulas": [{"formula": "P4S7", "space_group": "P2_1/c", "share_of_atoms": 0.733, "formation_energy_eV_per_atom": -0.223, "structure_is_from": "the Materials Project"}, {"formula": "PS", "space_group": "P2_1/c", "share_of_atoms": 0.267, "formation_energy_eV_per_atom": -0.182, "structure_is_by_analogy": true}], "energy_above_that_mixture_meV_per_atom": 15}, "measured": ["Measured on P2S3 (phase not stated): formation enthalpy -19.2 kcal/mol (298 K).", "Measured on P2S3 (phase not stated): formation enthalpy -0.167 eV/atom (relative to white phosphorus)."], "structure": {"cell": {"a": 6.621, "b": 10.584, "c": 6.728, "beta": 90.53}, "sites": [["P", "2e", 0.1826, 0.25, 0.391], ["P", "2e", 0.7089, 0.25, 0.5216], ["P", "4f", 0.2516, 0.6112, 0.7321], ["S", "2e", 0.6465, 0.25, 0.0602], ["S", "2e", 0.9908, 0.25, 0.6498], ["S", "4f", 0.0653, 0.0893, 0.2408], ["S", "4f", 0.3958, 0.0469, 0.7488]], "relaxed_in": "r²SCAN+rVV10", "before_relaxation": {"source": "a calculated one from the Materials Project", "space_group": "P2_1/m", "cell": {"a": 6.775, "b": 10.801, "c": 7.056, "beta": 90.89}, "sites": [["P", "2e", 0.1693, 0.25, 0.3888], ["P", "2e", 0.7083, 0.25, 0.5101], ["P", "4f", 0.2539, 0.6137, 0.7307], ["S", "2e", 0.6491, 0.25, 0.0711], ["S", "2e", 0.9828, 0.25, 0.6345], ["S", "4f", 0.0555, 0.0929, 0.2472], ["S", "4f", 0.3916, 0.0413, 0.7471]]}}, "notes_on_the_results": {"notes": ["Through its 3 S, P1 shares corners with 3 P (P–S–P 102 to 103°). Through its 1 S, P2 shares a corner with 1 P (P–S–P 102°). Through its 3 S, P3 shares corners with 2 P (P–S–P 87 to 103°).", "The strongest bonds, judged by their lengths, form separate P₄S₆ groups, and the shortest contact between those is P–S at 3.36 Å.", "The formation energy is relative to black P (measured enthalpies usually start from red P or else from white P, which lies higher) and orthorhombic S₈.", "Another structure of this formula, one from the Materials Project in space group P2_1/c, made of separate P₄S₆ molecules whose atoms are bonded differently, lies 5 meV per atom below the crystal. That structure has a formation energy of −0.202 eV per atom and 23.4 Å³ per atom, and is listed with 40 atoms in its primitive cell. On its own mesh of k-points, that structure's gap is 2.3 eV in r²SCAN+rVV10.", "The PS in the mixture lies 24 meV per atom below a measured form, which is in space group C2/c (COD 2106562).", "No moments survive from a start with parallel spins.", "The band gap is indirect, from a point near k = (0, 0.33, 0) to a point near k = (0.25, 0, 0.01). The least direct gap lies at a point near k = (0.24, 0.12, 0.03). Here k is in the reciprocal axes of the conventional cell."]}, "run_times": {"relaxation_and_ground_state": ["r²SCAN+rVV10 single point (20 atoms, 24 k-points, spin-polarised): 8 s on 16 vCPUs (AMD EPYC).", "r²SCAN+rVV10 relaxation, 2 runs (20 atoms): 9 s (90 k-points, 2 steps) and 19 s (24 k-points, 11 steps) on 16 vCPUs (AMD EPYC).", "r²SCAN+rVV10 single point with band energies, 3 runs (20 atoms, 24 k-points): from 9 s (bands at 20 k-points) to 14 s (bands at 77 k-points) on 16 vCPUs (AMD EPYC), summing to 32 s.", "Together these used 18 vCPU-minutes."]}}